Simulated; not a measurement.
{"title": "Electromigration barriers: the Y adatom on Al3Y(0001)", "crystal": {"formula": "Al3Y", "structure": "D019", "space group": "P6_3/mmc (194)", "r²SCAN conventional cell's edges in Å, and its angles": [6.299, 6.299, 4.569, 90.0, 90.0, 120.0]}, "face": "An ideal cut, bare and relaxed, with no search for a reconstruction or segregation. It has Al and Y outermost.", "method": "Plane-wave PAW DFT, in a periodic slab of 60 atoms, 9.1 Å thick, with its lowest layers held, about 15 Å of vacuum and a dipole correction, at the perfect crystal's lattice at 0 K, with no spin–orbit coupling or zero-point energy. The learned potential PET-MAD proposed the starting structures, and gives none of the values. Structures and vibrations are r²SCAN's, without spin, with 0.25 eV of Gaussian smearing and k-points about 0.19 Å⁻¹ apart. Energies are single points on an interpolated mesh that is twice as fine, extrapolated from 0.15 eV of smearing to none, each with a search for lower electronic and magnetic states at 0.33 Å⁻¹. PBEsol and RPBE take those structures, scaled to their own volumes of the crystal. The smooth cutoff's middle is 360 eV in r²SCAN and 360 eV in the others.", "lab_check": "This method missed its lab check. The main method differed from 11 measured barriers of a metal's own adatom, on faces of Al, Cu, Ir, Rh and W, by 22% on average (9 too high), and gave no value for 1 more. Our limit for passing is 20%. Vacancies, formation energies and compounds' faces are unchecked.", "our_tests": "In r²SCAN, on pure metals, larger slabs moved 47 defects' easiest barriers on average by 5% of their mean size (0.29 eV at most, and 8 by over 10%), their formation energies by 10% (0.22 eV, and 22), and 39 activation energies by 4% (0.28 eV, and 7). Denser k-points moved barriers and activation energies by under 1% on average, and δD's prefactor by up to twofold. Compounds' faces weren't tested so. A search can miss a lower form or route. ", "about": "As this defect travels it carries 1 Y atom with it. A migration barrier is the highest saddle of the lowest route found on which the defect advances without end, over the lowest form that has the same atoms, which needn't lie on that route. How much it carries depends on its number too, so the activation energy adds its formation energy, with atoms taken from or given to the bulk. That is an effective energy at 300 °C, with the chemical potentials that the bulk's single defects set at the exact composition. δD is its number per area in equilibrium, with its vibrations' entropy, times its diffusion coefficient and an atom's volume, on a terrace with no steps or thermal expansion. Neither δD nor the activation energy is given where it forms for under 0.15 eV in this slab, since a face with so cheap a defect wouldn't stay as it was cut. Rates are from classical harmonic transition-state theory, with the forms in equilibrium with each other, and are poor for barriers under about 0.15 eV. All methods use r²SCAN's vibrations of all the free atoms, in which any mode under 0.6 THz counts as that, but for a saddle's unstable one. Diffusion is that of a walk on the listed hops. A hop with no prefactor of its own takes that of r²SCAN's limiting one, and a form with no vibrations of its own takes the entropy of r²SCAN's lowest. The walk's count of parallel paths can be threefold off. The temperatures stand for a working chip, an accelerated test and the hottest step in making its wiring, at zero pressure. The current's force isn't calculated here. Lengths are in Å, volumes in Å³, charges in e and moments in μB. Directions have three indices. Bader charges are rough, and are left out where the program found their basins unstable.", "search": {"about": "The potential tried the extra atom's hops, alone and in exchange with a neighbour. The defect could have at most two further misplaced atoms or empty sites, within about 5 Å, and no deeper than 1.6 Å. That width left out its displaced neighbours. A second search, from another seed, went on from the first. It sought no saddle over 7 eV. r²SCAN screened the likely hops by single points, and refined the lowest routes by climbing-image elastic bands.", "on the potential": {"forms": 7, "elastic bands": 30}, "in r²SCAN": {"single points": 9, "relaxations": 3, "elastic bands": 2}}, "supercell": [[0.0, -10.9106, 0.0], [9.4488, 5.4553, 0.0], [0.0, 0.0, 24.0]], "top layers of the clean face, in r²SCAN": {"Al": {"mean Bader charge": -0.41}, "Y": {"mean Bader charge": 1.42}}, "forms, with energies over each method's lowest": [{"form": 1, "energy, eV": {"r²SCAN": 0.0, "PBEsol": 0.0, "RPBE": 0.0}, "in r²SCAN": {"parts": [{"part": "Y adatom", "height over the top": 0.21, "straight beneath": "no atom", "neighbours": {"Al": "3 at 2.99, 3 at 3.00", "Y": "3 at 3.56"}, "Bader charge": 1.28, "moment": 0.33}], "dumbbell": "Y and Al share Al's site, 2.99 Å apart.", "other atoms far off any site, with that distance": [["Al", 1.54], ["Al", 1.53], ["Al", 1.53]], "structure": {"elements, in order": "Al18Y6Al27Y10", "positions": [[1.3688, 0.7903, 6.5], [4.9304, 0.7903, 6.5], [3.1496, -7.0358, 6.5], [8.0801, 4.665, 8.7844], [4.5184, -6.2455, 8.7844], [6.2992, 1.5805, 8.7844], [4.5184, -4.665, 6.5], [8.08, -4.665, 6.5], [6.2992, -1.5805, 6.5], [1.7808, -6.2455, 8.7844], [7.668, -0.7903, 8.7844], [0.0, -9.3301, 8.7844], [7.668, 0.7903, 6.5], [1.7808, -4.665, 6.5], [0.0, -1.5805, 6.5], [4.9305, -0.7903, 8.7844], [1.3688, -0.7903, 8.7844], [3.1496, -3.8748, 8.7844], [6.2992, 3.6369, 6.5], [3.1496, 1.8184, 8.7844], [0.0, -7.2737, 6.5], [6.2992, -3.6369, 8.7844], [3.1496, -1.8184, 6.5], [0.0, -3.6369, 8.7844], [1.3751, 0.7938, 11.0488], [4.9314, 0.7869, 11.07], [3.1473, -7.0335, 11.0699], [8.0684, 4.6578, 13.3034], [4.536, -6.2493, 13.3744], [6.3052, 1.5979, 13.3744], [4.9448, 0.7694, 15.6793], [3.1385, -7.0142, 15.6802], [4.5172, -4.6686, 11.07], [8.0741, -4.6617, 11.0488], [6.3017, -1.5777, 11.0699], [1.7689, -6.2596, 13.3744], [7.6798, -0.8036, 13.3743], [0.0004, -9.3167, 13.3033], [4.5039, -4.6867, 15.68], [6.9176, -3.9936, 16.4604], [6.3105, -1.5573, 15.6797], [7.6647, 0.7909, 11.0699], [1.7844, -4.6643, 11.07], [0.0001, -1.5878, 11.0488], [4.9135, -0.7932, 13.3742], [1.3805, -0.7971, 13.3038], [3.1437, -3.8587, 13.3744], [7.6434, 0.7888, 15.6801], [1.8059, -4.6675, 15.6794], [0.0013, -2.9205, 16.4596], [2.5292, 1.4589, 16.4596], [6.2922, 3.6327, 11.0537], [3.1308, 1.8074, 13.3102], [6.3692, 3.6773, 15.6526], [0.0001, -7.2657, 11.0537], [6.3183, -3.648, 13.3106], [-0.0005, -7.3548, 15.6522], [3.1567, -1.8226, 11.0542], [0.0001, -3.6151, 13.3102], [3.081, -1.7791, 15.6516], [-0.0013, 0.0003, 15.845]]}}}, {"form": 2, "energy, eV": {"r²SCAN": 1.11, "PBEsol": 0.82, "RPBE": 0.91}, "in r²SCAN": {"parts": [{"part": "Y adatom", "height over the top": 1.8, "straight beneath": "Y, 3.9 down", "neighbours": {"Al": "3 at 2.93"}}]}}, {"form": 3, "energy, eV": {"r²SCAN": 1.56, "PBEsol": 1.17, "RPBE": 1.28}, "in r²SCAN": {"parts": [{"part": "Y adatom", "height over the top": 2.36, "straight beneath": "no atom", "neighbours": {"Al": "3 at 2.90"}}]}}], "hops, with energies likewise": [{"hop": 1, "from form": 3, "to form": 2, "moves": ["Y goes 3.68 Å"], "saddle, eV": {"r²SCAN": 2.05, "PBEsol": 1.66, "RPBE": 1.77}, "r²SCAN Vineyard prefactor from form 1, THz": 400.0}], "directions": {"in any direction": {"the hops in one period of r²SCAN's route, each in some orientation and sense": [1, 1], "limiting hop": {"r²SCAN": 1, "PBEsol": 1, "RPBE": 1}, "migration barrier, eV": {"r²SCAN": 2.05, "PBEsol": 1.66, "RPBE": 1.77, "spread": "0.39 eV, or 21% of their mean size"}, "form 1 isn't on this route, whose barrier from its own lowest form is, in eV": {"r²SCAN": 0.94, "PBEsol": 0.84, "RPBE": 0.86}, "activation energy, with its formation, eV": {"r²SCAN": 2.43, "PBEsol": 2.17, "RPBE": 2.13, "spread": "0.29 eV, or 13% of their mean size"}, "rates": {"r²SCAN unstable mode, i THz": 1.8, "r²SCAN Vineyard prefactor from form 1, in the fixed cell, THz": 400.0, "modes too soft to be harmonic, which count as 0.6 THz, with a slightly unstable one negative": [0.3], "log10 of the passages over one such saddle each way, per second, over the number of defects in the lowest form": {"100 °C": {"r²SCAN": -13.1, "PBEsol": -7.9, "RPBE": -9.3, "spread": 5.2}, "300 °C": {"r²SCAN": -3.5, "PBEsol": 0.0, "RPBE": -1.0, "spread": 3.5}, "400 °C": {"r²SCAN": -0.8, "PBEsol": 2.1, "RPBE": 1.3, "spread": 2.9}}}, "log10 of the defect's own diffusion coefficient at 300 °C, in cm²/s": {"r²SCAN": -18.2, "PBEsol": -14.7, "RPBE": -15.7}, "log10 of δD, in cm³/s": {"100 °C": {"r²SCAN": -41.1, "PBEsol": -37.6, "RPBE": -37.1, "spread": 4.0}, "300 °C": {"r²SCAN": -29.6, "PBEsol": -27.4, "RPBE": -27.1, "spread": 2.5}, "400 °C": {"r²SCAN": -26.5, "PBEsol": -24.6, "RPBE": -24.3, "spread": 2.2}}, "limiting saddle, in r²SCAN": {"moving atoms": [{"element": "Y", "off the straight line": 0.08, "neighbours": {"Al": "1 at 2.65, 2 at 3.43, 2 at 3.66", "Y": "2 at 3.84"}}], "structure": {"elements, in order": "Al18Y6Al27Y10", "positions": [[1.3688, 0.7903, 6.5], [4.9304, 0.7903, 6.5], [3.1496, -7.0358, 6.5], [8.0801, 4.665, 8.7844], [4.5184, -6.2455, 8.7844], [6.2992, 1.5805, 8.7844], [4.5184, -4.665, 6.5], [8.08, -4.665, 6.5], [6.2992, -1.5805, 6.5], [1.7808, -6.2455, 8.7844], [7.668, -0.7903, 8.7844], [0.0, -9.3301, 8.7844], [7.668, 0.7903, 6.5], [1.7808, -4.665, 6.5], [0.0, -1.5805, 6.5], [4.9305, -0.7903, 8.7844], [1.3688, -0.7903, 8.7844], [3.1496, -3.8748, 8.7844], [6.2992, 3.6369, 6.5], [3.1496, 1.8184, 8.7844], [0.0, -7.2737, 6.5], [6.2992, -3.6369, 8.7844], [3.1496, -1.8184, 6.5], [0.0, -3.6369, 8.7844], [1.3357, 0.7567, 11.0573], [4.9657, 0.7698, 10.9967], [3.1623, -6.9904, 11.0572], [8.1203, 4.6476, 13.3532], [4.5213, -6.2841, 13.3856], [6.3755, 1.5992, 13.2243], [1.7025, 0.8957, 15.8484], [4.9117, 0.8017, 15.1598], [3.2244, -7.3779, 15.8477], [4.5549, -4.6454, 11.0787], [8.0598, -4.6551, 11.0772], [6.3419, -1.6178, 11.072], [1.8198, -6.2825, 13.3908], [7.6385, -0.7732, 13.4566], [0.0514, -9.3454, 13.3902], [4.5769, -4.7244, 15.678], [8.1909, -4.6716, 15.6783], [6.2484, -1.5738, 15.8951], [7.7213, 0.7717, 11.0717], [1.7626, -4.6527, 11.077], [0.0011, -1.6216, 11.0786], [4.9525, -0.8656, 13.2244], [1.4033, -0.7739, 13.3862], [3.1843, -3.9012, 13.3533], [7.6382, 0.8319, 15.8947], [1.8391, -4.7566, 15.679], [0.0808, -1.6049, 15.6786], [6.3055, 3.6453, 11.0428], [3.1495, 1.8183, 13.1516], [6.3268, 3.5735, 15.5645], [0.0153, -7.2825, 11.0985], [6.3399, -3.6414, 13.4261], [0.0154, -7.2831, 15.6095], [3.1453, -1.8281, 11.0429], [0.0241, -3.6701, 13.4243], [3.2185, -1.8109, 15.5645], [4.7868, 0.8726, 17.8105]]}}}}, "for reference, copper's adatom on (111), calculated alike": {"migration barrier, eV": {"r²SCAN": 0.05, "PBEsol": 0.05, "RPBE": 0.05}, "activation energy, with its formation, eV": {"r²SCAN": 0.94, "PBEsol": 0.99, "RPBE": 0.75}}, "doubts": ["Some of these results are doubtful; see the notes after them."], "notes_on_the_results": {"doubts": ["Some of its structures, but not all, have moments on the slab's held underside, and their magnetism lowers them by up to 0.05 eV in r²SCAN. So that much of its energies' differences may not be the defect's own.", "The search found other magnetic states, lower by up to 0.05 eV in r²SCAN. Their energies are used, but their structures weren't relaxed again. r²SCAN tends to overstate metals' magnetism.", "In r²SCAN the Al adatom on (0001) forms for under 0.15 eV, so in equilibrium this face wouldn't stay as it was cut."]}, "run_times": ["r²SCAN relaxation of the crystal, and its stresses in each functional, in the DFT code (8 atoms): 59 s on 16 vCPUs (AMD EPYC).", "r²SCAN relaxation of the clean face in the DFT code (20 atoms): 19 s on 16 vCPUs (Intel Xeon).", "r²SCAN relaxation, 4 runs (60 to 61 atoms): 14 to 88 s each on 16 vCPUs (AMD EPYC, Intel Xeon).", "r²SCAN single point, with a search for lower electronic states, in the DFT code, 5 runs (60 to 61 atoms): 165 to 410 s each on 16 vCPUs (AMD EPYC, Intel Xeon).", "PBEsol single point, with a search for lower electronic states, in the DFT code, 5 runs (60 to 61 atoms): 57 to 79 s each on 16 vCPUs (AMD EPYC, Intel Xeon).", "RPBE single point, with a search for lower electronic states, in the DFT code, 5 runs (60 to 61 atoms): 33 to 85 s each on 16 vCPUs (AMD EPYC, AMD EPYC 9R45, Intel Xeon).", "r²SCAN vibrations in the DFT code (60 atoms): 199 s on 16 vCPUs (AMD EPYC).", "search for forms and paths on a learned potential, 2 runs (61 atoms): 222 to 261 s each on 16 vCPUs (AMD EPYC, Intel Xeon).", "r²SCAN single points on proposed structures in the DFT code, 2 runs (61 atoms): 51 to 99 s each on 16 vCPUs (AMD EPYC, Intel Xeon 6975P-C).", "r²SCAN climbing-image elastic band in the DFT code (61 atoms): 264 s on 16 vCPUs (AMD EPYC).", "r²SCAN climbing-image elastic band in the DFT code (61 atoms): 22 s on one H100.", "r²SCAN vibrations in the DFT code (61 atoms): 32 s on one H100.", "r²SCAN vibrations, for some of the atoms, in the DFT code, 2 runs (61 atoms): 42 to 46 s each on one H100.", "r²SCAN single points on proposed structures in the DFT code (61 atoms): 7 s on one H100."]}